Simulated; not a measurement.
{"formula": "SrCaMn(PO4)2", "space_group": "P-1", "property": "altermagnetism and spin splitting", "method": {"name": "r²SCAN+U (U = 1.7 eV on Mn)", "program": "dft", "known_error": "Its classing of a given order agreed with a second analysis for all 137 antiferromagnets in our tests, so it is as sure as the calculated order and structure."}, "notes": ["The remaining notes are on the crystal's structure and ground state.", "In our tests on oxides of divalent Mn or Ni, the gap in r²SCAN with a U was mostly too narrow, by up to 1.8 eV.", "r²SCAN+U can choose the wrong magnetic order, or give one to a crystal that really has none."], "values": {"is_altermagnet": false, "largest_spin_moment_within_a_sphere_μB": 4.14}, "structure": {"cell": {"a": 5.67, "b": 6.88, "c": 9.527, "alpha": 108.96, "beta": 101.29, "gamma": 98.74}, "sites": [["Sr", "2i", 0.2342, 0.1936, 0.4392], ["Ca", "2i", 0.4863, 0.5765, 0.8349], ["Mn", "2i", 0.1326, 0.8369, 0.0598], ["P", "2i", 0.1192, 0.5881, 0.2851], ["P", "2i", 0.3356, 0.0344, 0.7984], ["O", "2i", 0.0838, 0.427, 0.1194], ["O", "2i", 0.1096, 0.4545, 0.6574], ["O", "2i", 0.1222, 0.9639, 0.8654], ["O", "2i", 0.1682, 0.8094, 0.2779], ["O", "2i", 0.2358, 0.0049, 0.6312], ["O", "2i", 0.3517, 0.5542, 0.3815], ["O", "2i", 0.4653, 0.096, 0.1857], ["O", "2i", 0.4694, 0.2679, 0.9025]], "relaxed_in": "r²SCAN+U (U = 1.7 eV on Mn)", "starting_structure": "a calculated one from the Materials Project"}, "ground_state": {"method": "r²SCAN+U", "program": "dft", "energy_above_hull_meV_per_atom": 16, "magnetic_order": "antiferromagnetic"}, "notes_on_the_results": {"notes": ["In the calculated order, spins are opposed in all of the Mn–Mn pairs at 3.26 Å and in all at 4.34 Å. The real crystal's pattern can be another.", "It isn't an altermagnet, since a translation takes one spin's atoms to the other's, which makes the two spins' bands the same at every k-point. None of the orders that were searched is one."]}}